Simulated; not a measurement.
{"formula": "Na4Mn3PaSe8", "space_group": "R-3m", "property": "band gap", "method": {"name": "HSE06, without phonons or spin–orbit coupling", "program": "dft", "known_error": "In our tests HSE06 and r²SCAN disagreed on which magnets are half-metals, as on Co₂MnSi and Co₂FeSi, and we have no test of one spin's gap against measurement."}, "notes": ["HSE06 exaggerates a metal's splitting of the spins, and can make a half-metal of one that really has no such gap, or no moments.", "The calculation keeps the crystal's symmetry, so it could miss a gap that needs orbitals or charges to order, or atoms to pair.", "The remaining notes are on the crystal's structure and ground state.", "Few compounds of Pa have been made, so a missing competing phase is likelier than usual.", "Without a U, r²SCAN can turn an insulating sulfide or selenide with moments into a metal, as r²SCAN did GaV₄S₈ in our tests, though most such metals had no gap in HSE06 either.", "r²SCAN can give a metal moments that are too large, or that the real one lacks, and can choose the wrong order."], "caution": "The crystal's structure or ground state is in some doubt; see the notes after the results.", "structure": {"cell": {"a": 7.856, "c": 20.789}, "sites": [["Na", "3a", 0, 0, 0], ["Na", "9e", 0.5, 0, 0], ["Mn", "9d", 0.5, 0, 0.5], ["Pa", "3b", 0, 0, 0.5], ["Se", "6c", 0, 0, 0.2324], ["Se", "18h", 0.1646, 0.8354, 0.0915]], "relaxed_in": "r²SCAN", "starting_structure": "a calculated one from the Alexandria database"}, "values": {"band_gap_eV": 0.0, "gap_of_one_spin_eV": 2.78}, "ground_state": {"method": "r²SCAN", "program": "dft", "energy_above_hull_meV_per_atom": 17, "band_gap_eV": 0.0, "band_gap_with_spin_orbit_eV": 0.0, "magnetic_order": "ferromagnetic", "kind_of_order_is_decided_in_this_method": false}, "notes_on_the_results": {"notes": ["It is a half-metal in HSE06: the minority spin has a gap of 2.78 eV, with the Fermi level about 0.9 eV above the gap's lower edge.", "In r²SCAN it is a half-metal too.", "The remaining notes are on the crystal's structure and ground state.", "The magnetic order is undecided, since the lowest states are too close to rank with confidence.", "The ground state's Fermi level lies about 0.2 eV below a gap of about 0.7 eV, with 1 hole between them for every 16 atoms."]}, "run_times": {"this_property": ["HSE06 single point with band energies (16 atoms, 50 k-points, bands at 9 k-points, spin-polarised): 17 min on 16 vCPUs (Intel Xeon).", "HSE06 single point with band energies (16 atoms, 50 k-points, bands at 9 k-points, spin-polarised): 7.7 min on 32 vCPUs (Intel Xeon).", "PBEsol+U single point, 3 runs (16 atoms, 2×2×2 k-mesh, spin-polarised): 11 to 18 s each on 4 vCPUs (Intel Xeon), summing to 46 s.", "PBEsol+U search for the lowest filling of the orbitals (16 atoms, 2×2×2 k-mesh, spin-polarised, light settings): 6.3 min on 4 vCPUs (Intel Xeon).", "Together these used 9.2 vCPU-hours."]}}